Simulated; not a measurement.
{"material": "amorphous Ga₁₄As₇Te₇₉", "family": "chalcogenide glasses", "design": {"Ge": 0, "As": 7, "Sb": 0, "Si": 0, "Ga": 14, "chalcogens": {"Te": 100}}, "nominal_atomic_percent": {"Ga": 14, "As": 7, "Te": 79.0}, "method": "A learned potential (a NEP fitted to r²SCAN-D3) cooled 16 melts of about 400 atoms from 1400 K at 0.5 K/ps in LAMMPS. The melts were cooled under 0.1 GPa, which was then released. The densities and neighbours are the potential's, at 300 K, over the 16 that stayed amorphous. The mean coordination counts an atom's neighbours, which lie within 1.18 times the sum of the covalent radii. The neighbours are counted in the same way. The rest are means over small cells, which the potential quenched faster. r²SCAN-D3 in the DFT code relaxed the atoms without spin, in a cell whose volume the potential had set, and HSE06 was run on the result. A gap lies between a cell's highest filled and lowest empty levels at Γ. The gap without tail states leaves about four orbitals per hundred atoms out of each band. The formation energy is from the elements' crystals, with no correction. The quench is many orders of magnitude faster than any real melt's, and the glass has no hydrogen or pores, so a deposited film may be denser or lighter. This composition may crystallise or unmix when it is really melted. In tests r²SCAN-D3 lowered the potential's resting cells by 20 to 75 meV/atom, so the potential's structures are approximate.", "check_against_measurements": {"summary": "This method's density was compared with 44 bulk chalcogenide glasses. It was 5% low on average and 12% low at worst, and a change between any two was off by 4.4% (root mean square). Between like glasses of one series it did no better than keeping the volume of an atom constant. The error follows the composition, for a reason that is unchecked. Ge–As–Se glasses with at most 25% Ge and at least 60% Se were 6 to 10% too light and GeS₂ 12%, while selenides with 33 to 40% Ge were within 2%, glasses with Ga within about 3%, and tellurides 0 to 5% too light. The number density is the same quantity over the known mean mass, so it has the same errors. No deposited film was compared, and nor was any gap, formation energy or coordination number.", "properties": {"density": {"bar": "met", "least_change_taken_as_resolved": "13%"}, "number density": {"bar": "met", "least_change_taken_as_resolved": "13%"}}}, "density_g_per_cm3": {"mean": 5.5, "standard_error": 0.005}, "atoms_per_nm3": {"mean": 28.602, "standard_error": 0.029}, "mean_coordination": {"mean": 2.603, "standard_error": 0.008}, "formation_energy_ev_per_atom": {"mean": -0.032, "standard_error": 0.004}, "r2scan_gap_ev": {"mean": 0.467, "standard_error": 0.082}, "r2scan_gap_without_tail_states_ev": {"mean": 0.928, "standard_error": 0.027}, "hse06_gap_ev": {"mean": 0.69, "standard_error": 0.117}, "hse06_gap_without_tail_states_ev": {"mean": 1.245, "standard_error": 0.036}, "each_glass_density_g_per_cm3": [5.486, 5.506, 5.523, 5.485, 5.485, 5.526, 5.503, 5.502, 5.501, 5.499, 5.492, 5.486, 5.564, 5.479, 5.488, 5.48], "neighbours": {"As": {"As": {"number": 0.281, "distance_angstrom": 2.551}, "Ga": {"number": 0.047, "distance_angstrom": 2.487}, "Te": {"number": 2.699, "distance_angstrom": 2.678}}, "Ga": {"As": {"number": 0.023, "distance_angstrom": 2.487}, "Te": {"number": 3.975, "distance_angstrom": 2.645}}, "Te": {"As": {"number": 0.239, "distance_angstrom": 2.678}, "Ga": {"number": 0.705, "distance_angstrom": 2.645}, "Te": {"number": 1.374, "distance_angstrom": 2.896}}}, "small_cells": {"asked": 6, "relaxed": 6, "with_hse06": 6, "whose_relaxation_ended_early": 0, "with_crystalline_order": 0}, "run_times": ["a learned potential's quench at 0.5 K/ps in LAMMPS, 4 melts to a run, 4 runs (400 atoms): 3,844 to 3,892 s each on 4 vCPUs (Intel Xeon).", "a learned potential's quench of 6 small cells in LAMMPS (78 atoms): 267 s on 4 vCPUs (AMD EPYC).", "r²SCAN-D3 relaxation, 6 runs (77 to 83 atoms): 457 to 760 s each on 16 vCPUs (AMD EPYC, Intel Xeon).", "r²SCAN-D3 single point, 6 runs (77 to 83 atoms): 12 to 41 s each on 16 vCPUs (AMD EPYC, Intel Xeon).", "HSE06 single point, 6 runs (77 to 83 atoms): 31 to 64 s each on 16 vCPUs (AMD EPYC, Intel Xeon)."]}